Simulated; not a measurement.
{"formula": "Sr3MnSi2O8", "space_group": "P-3m1", "property": "electronic permittivity and Born charges", "method": {"name": "HSE06 perturbation theory, with the ions held, on the structure from r²SCAN+U (U = 1.7 eV on Mn), in its magnetic order and averaged over that order's domains", "program": "dft", "known_error": "In our tests of HSE06 on 15 magnetic insulators, beside four in which it gave no value or didn't finish, the electronic permittivity was typically 6% from the measured one, and no crystal's mean error was much over 10%, except in two compounds of Eu, whose values were 20 and 51% too high."}, "notes": ["The indices and the reflectance, at normal incidence, hold well below the gap and above the vibrations, and the polarisability is by Clausius and Mossotti's relation. A single permittivity is a mean over directions, and the single index and the reflectance follow from the mean electronic permittivity. The principal indices are listed lowest first, and the birefringence is their spread.", "Tensors have x along a and y in the plane of a and b, and a Born tensor is that of the atom at its site's listed position, with a row for each direction of the field. An element's sites are numbered in the structure's order.", "The remaining notes are on the crystal's structure and ground state.", "In our tests on oxides of divalent Mn or Ni, the gap in r²SCAN with a U was mostly too narrow, by up to 1.8 eV.", "r²SCAN+U can choose the wrong magnetic order, or give one to a crystal that really has none."], "caution": "Some of these results are doubtful; see the notes after them.", "values": {"electronic_permittivity": 3.1, "refractive_index": 1.76, "principal_refractive_indices": [1.746, 1.746, 1.791], "birefringence": 0.046, "reflectance_below_the_gap": 0.076, "electronic_polarisability_Å3_per_formula_unit": 18.1, "electronic_permittivity_tensor": [[3.05, 0, 0], [0, 3.05, 0], [0, 0, 3.21]], "born_charges_e": [{"site": "Sr1", "mean": 2.6, "tensor": [[2.5, 0, 0], [0, 2.5, 0], [0, 0, 2.78]]}, {"site": "Sr2", "mean": 2.54, "tensor": [[2.44, 0, 0], [0, 2.44, 0], [0, 0, 2.73]]}, {"site": "Mn", "mean": 2.45, "tensor": [[2.4, 0, 0], [0, 2.4, 0], [0, 0, 2.54]]}, {"site": "Si", "mean": 3.06, "tensor": [[2.97, 0, 0], [0, 2.97, 0], [0, 0, 3.24]]}, {"site": "O1", "mean": -2.0, "tensor": [[-1.52, 0, 0], [0, -1.52, 0], [0, 0, -2.95]]}, {"site": "O2", "mean": -2.04, "tensor": [[-2.32, 0.35, -0.37], [0.35, -1.92, 0.22], [-0.3, 0.17, -1.89]]}]}, "structure": {"cell": {"a": 5.519, "c": 6.988}, "sites": [["Sr", "1a", 0, 0, 0], ["Sr", "2d", "1/3", "2/3", 0.3425], ["Mn", "1b", 0, 0, 0.5], ["Si", "2d", "1/3", "2/3", 0.7852], ["O", "2d", "1/3", "2/3", 0.0131], ["O", "6i", 0.1754, 0.8246, 0.6928]], "relaxed_in": "r²SCAN+U (U = 1.7 eV on Mn)", "starting_structure": "a calculated one from the Alexandria database"}, "ground_state": {"method": "r²SCAN+U", "program": "dft", "energy_above_hull_meV_per_atom": 15, "magnetic_order": "antiferromagnetic"}, "notes_on_the_results": {"notes": ["The structure's stability wasn't tested in HSE06. In r²SCAN+U a vibration at Γ is imaginary, at 58i cm⁻¹."]}, "run_times": {"this_property": ["HSE06 single point (28 atoms, 8 k-points, spin-polarised): 24 s on 16 vCPUs (AMD EPYC).", "HSE06 DFPT permittivity and Born charges with their ground state (28 atoms, 8 k-points, spin-polarised): 5.6 min on 32 vCPUs (Intel Xeon).", "Together these used 3.1 vCPU-hours."]}}